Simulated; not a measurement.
{"formula": "V2MoO8", "space_group": "Cmm2", "property": "Seebeck coefficient against doping and temperature", "of": {"carriers": "holes"}, "method": {"name": "Boltzmann equation at a constant relaxation time, on r²SCAN's bands with spin–orbit coupling and without rVV10", "program": "The DFT code and BoltzTraP2 26.3.1", "known_error": "In our only tests with gaps over 1 eV in r²SCAN, on three oxides and TiCoSb, whose gaps reach 2.2 eV, it fell short of all 14 measured coefficients, typically by a third. Our checks add no k-points between the lines that a note describes, so a value can occasionally be off by several times what they show, above all where many bands cross near an edge, as in a supercell."}, "notes": ["Each mass is that of one parabolic band with as many holes and the same conductivity or Seebeck coefficient. Those are of the holes alone, and count the undoped crystal's own among them.", "While one sign of carrier conducts, the coefficient depends on how the relaxation time changes with energy, and not on its length. The second set of values has scattering in proportion to the density of states, which in doped crystals missed measurements by more, nearly always falling short, and sometimes had the wrong sign.", "Doping only moves the Fermi level in the static crystal's bands, which is crude at 10²¹ per cm³. Phonon drag and polarons are left out, and whether the crystal can be so doped or so heated isn't calculated.", "The remaining notes are on the crystal's structure and ground state.", "A real form can lie above another if it is made at high pressure or temperature. DFT can also misrank two forms, as r²SCAN puts rutile above anatase, and hcp Co above bcc.", "The gap in r²SCAN+rVV10 is typically 20 to 30% too narrow, by our tests."], "caution": "Some of these results are doubtful; see the notes after them.", "values": {"net_doping_per_cm3": [1e+18, 1e+19, 1e+20, 1e+21], "seebeck_coefficient_microvolt_per_K": {"300 K": [673, 475, 277, 88], "600 K": [735, 537, 338, 144], "900 K": [563, 573, 377, 183]}, "seebeck_coefficient_with_scattering_by_density_of_states_microvolt_per_K": {"300 K": [662, 464, 267, 81], "600 K": [719, 521, 322, 124], "900 K": [396, 545, 352, 153]}, "seebeck_coefficient_by_axis_microvolt_per_K": {"a": {"300 K": [679, 481, 282, 86], "600 K": [730, 532, 334, 134], "900 K": [235, 556, 366, 169]}, "b": {"300 K": [642, 444, 250, 81], "600 K": [722, 524, 327, 142], "900 K": [244, 594, 408, 234]}, "c": {"300 K": [672, 473, 276, 89], "600 K": [737, 539, 340, 148], "900 K": [754, 579, 381, 187]}}, "conductivity_over_relaxation_time_1e18_per_ohm_m_s": {"300 K": [0.013, 0.13, 1.3, 13], "600 K": [0.013, 0.13, 1.3, 12], "900 K": [0.015, 0.12, 1.2, 11]}, "conductivity_over_relaxation_time_by_axis_1e18_per_ohm_m_s": {"a": {"300 K": [0.011, 0.11, 1.1, 11], "600 K": [0.011, 0.11, 1.1, 10], "900 K": [0.016, 0.098, 0.97, 9.0]}, "b": {"300 K": [0.00056, 0.0056, 0.054, 0.43], "600 K": [0.00045, 0.0045, 0.045, 0.4], "900 K": [0.00073, 0.0043, 0.043, 0.41]}, "c": {"300 K": [0.028, 0.28, 2.8, 27], "600 K": [0.027, 0.27, 2.6, 26], "900 K": [0.028, 0.25, 2.5, 24]}}, "undoped_seebeck_coefficient_microvolt_per_K": {"600 K": -155, "900 K": -81}, "undoped_seebeck_coefficient_with_scattering_by_density_of_states_microvolt_per_K": {"600 K": -535, "900 K": -324}, "undoped_seebeck_coefficient_by_axis_microvolt_per_K": {"a": {"600 K": -697, "900 K": -504}, "b": {"600 K": -815, "900 K": -438}, "c": {"600 K": 958, "900 K": 745}}, "undoped_conductivity_over_relaxation_time_1e18_per_ohm_m_s": {"600 K": 0.00014, "900 K": 0.0098}, "undoped_conductivity_over_relaxation_time_by_axis_1e18_per_ohm_m_s": {"a": {"600 K": 0.00026, "900 K": 0.019}, "b": {"600 K": 2e-05, "900 K": 0.00093}, "c": {"600 K": 0.00014, "900 K": 0.0099}}, "undoped_carriers_of_each_sign_per_cm3": {"600 K": 4600000000000000.0, "900 K": 3.6e+17}, "fermi_level_below_the_valence_band_top_eV": {"300 K": [-0.14, -0.08, -0.02, 0.08], "600 K": [-0.33, -0.21, -0.09, 0.06], "900 K": [-0.53, -0.36, -0.18, 0.03]}, "conductivity_mass_in_electron_masses": {"300 K": [2.1, 2.1, 2.1, 2.2], "600 K": [2.2, 2.2, 2.2, 2.3], "900 K": [2.4, 2.4, 2.4, 2.5]}, "seebeck_mass_in_electron_masses": {"300 K": [4.0, 4.0, 3.9, 3.1], "600 K": [3.2, 3.2, 3.2, 2.9], "900 K": [2.9, 2.9, 2.9, 2.7]}, "highest_power_factor_over_relaxation_time_1e10_W_per_m_K2_s": {"300 K": 13, "600 K": 26, "900 K": 38}, "doping_at_that_power_factor_per_cm3": {"300 K": 4e+20, "600 K": 7e+20, "900 K": 1e+21}, "seebeck_coefficient_at_that_power_factor_microvolt_per_K": {"300 K": 166, "600 K": 169, "900 K": 183}, "gap_of_these_bands_eV": 1.16}, "structure": {"cell": {"a": 3.641, "b": 19.144, "c": 4.062}, "sites": [["V", "4e", 0, 0.1878, 0], ["Mo", "2a", 0, 0, 0.0238], ["O", "2a", 0, 0, 0.6062], ["O", "2b", 0, 0.5, 0.1215], ["O", "4e", 0, 0.0978, 0.0993], ["O", "4e", 0, 0.1869, 0.6101], ["O", "4e", 0, 0.291, 0.0839]], "relaxed_in": "r²SCAN+rVV10", "starting_structure": "a calculated one from the Materials Project"}, "ground_state": {"method": "r²SCAN+rVV10", "program": "dft", "energy_above_hull_meV_per_atom": 44, "magnetic_order": "none"}, "notes_on_the_results": {"notes": ["The undoped crystal's own electrons and holes change the coefficient by 10 μV/K or more up to 10¹⁸ per cm³ at 900 K, and the second set's often at heavier doping and lower temperature too. Those values hang on the gap, and on giving electrons and holes the same relaxation time. r²SCAN usually makes a gap too narrow. HSE06 gives these bands a gap of 2.12 eV.", "The bands have a gap of 1.16 eV, against a gap of 1.16 eV without spin–orbit coupling.", "Within 0.3 eV of their top, the valence bands have maxima at the zone-boundary point k = (0.5, 0.5, 0.5) (one valley) and at the zone-boundary point k = (0.5, 0.5, 0.5) (one valley, 0.01 eV lower). Here k is in the reciprocal axes of the conventional cell. Valleys with a barrier of under 15 meV between them count as one. Where two bands cross, the interpolation can make the crossing look like a valley.", "The sums count the calculated bands' states within 1.2 eV of the band edges, with BoltzTraP2's limit on the Fermi function's argument (fd._FD_XMAX) set to 60. For the second set, our script finds the mean squared velocity at each energy in bins of 0.005 meV, on up to eight randomly shifted k-meshes.", "BoltzTraP2 interpolated the bands from 345 k-points that symmetry leaves distinct, and misses further points near the edges by about 1 meV. The crystal's lattice planes lie up to 9.6 Å apart, so each k-point near a band edge was put on a line of 16 across the zone, at right angles to those planes. As a check, the sums were repeated with lines of half as many, and with a Fourier series that is smoother from one line to the next, each time with other random shifts. That changes the given tables of Seebeck coefficients and conductivities by 4% or less, with a coefficient's size taken as at least 86 μV/K and at most 500.", "The undoped values hang on the gap, and the coefficient above all on the assumption that electrons and holes have the same relaxation time. At 600 K they hold only for a perfect crystal, since a real one's defects can outnumber so few carriers. At 300 K so few carriers cross the gap that they aren't given.", "The values without an axis are for grains of all orientations side by side. It can conduct under 5% as well along b as it does at best, so the coefficient there is of little use, and a few carriers of the other sign can set it.", "The highest power factor is sought among the dopings of 10¹⁷ to 10²¹ per cm³ that give the coefficient the carriers' own sign, and leave the Fermi level within 0.5 eV of the gap. At 900 K it is still rising at one of those limits.", "The remaining notes are on the crystal's structure and ground state.", "Another structure of this formula, one from the Materials Project in space group Cm, lies 17 meV per atom below the crystal."]}, "run_times": {"this_property": ["r²SCAN single point (11 atoms, 80 k-points): 5 s on 4 vCPUs (Intel Xeon 6975P-C).", "r²SCAN single point (11 atoms, 320 k-points): 5 s on 16 vCPUs (AMD EPYC).", "r²SCAN single point with band energies, 3 runs (11 atoms, 80 k-points): from 8 s (bands at 13 k-points) to 12 s (bands at 96 k-points) on 4 vCPUs, summing to 31 s.", "r²SCAN+SOC single point with band energies, 2 runs (11 atoms, 80 k-points): 17 s (bands at 105 k-points) and 18 s (bands at 65 k-points) on 16 vCPUs (AMD EPYC).", "r²SCAN+SOC single point with band energies (11 atoms, 80 k-points, bands at 221 k-points): 3.6 min on 4 vCPUs (Intel Xeon).", "BoltzTraP2, band interpolation and Boltzmann transport, 3 runs (11 atoms, 16 bands): from 18 s (185 irreducible k-points) to 31 s (345 irreducible k-points) on 4 vCPUs (AMD EPYC), summing to 69 s.", "BoltzTraP2, band interpolation and search for valleys (11 atoms, 16 bands, 130 irreducible k-points): 5 s on 4 vCPUs (AMD EPYC).", "Together these used 32 vCPU-minutes."]}}